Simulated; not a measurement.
{"formula": "Sr2BiBr", "space_group": "R-3m", "property": "effective masses", "method": {"name": "r²SCAN+rVV10 without spin–orbit coupling or phonons, as the bare bands' conductivity masses, averaged over each edge's carriers at 300 K", "program": "The DFT code and BoltzTraP2 26.3.1"}, "notes": ["A carrier's mass is the harmonic mean over directions.", "The distance to the next band is the least at one k-point, among the states within 0.1 eV of the edge.", "Spin–orbit coupling on its heavy atoms can change the masses markedly.", "Spin–orbit coupling splits a degenerate valence top, and can make the holes' density-of-states mass lighter.", "The remaining notes are on the crystal's structure and ground state.", "The ground state's two gaps alone don't show whether spin–orbit coupling has inverted the bands.", "Without spin–orbit coupling, the gap in r²SCAN+rVV10 of a compound of Pb, Bi or Po can be far wider than the real one, as it is in PbTe and Bi₂Te₃.", "With spin–orbit coupling a gap in r²SCAN+rVV10 is usually too narrow, unless the bands are inverted, so it needn't be nearer the real one than the gap without."], "caution": "Some of these results are doubtful; see the notes after them.", "structure": {"cell": {"a": 4.84, "c": 21.862}, "sites": [["Sr", "6c", 0, 0, 0.2555], ["Bi", "3a", 0, 0, 0], ["Br", "3b", 0, 0, 0.5]], "relaxed_in": "r²SCAN+rVV10", "starting_structure": "a calculated one, made by putting other elements into a structure from the Materials Project or the Crystallography Open Database and relaxing it with the learned potential PET-OMat"}, "values": {"electron_mass_mₑ": 0.24, "electron_masses_by_direction_mₑ": {"in the ab plane": 0.22, "along c": 0.28}, "electron_density_of_states_mass_mₑ": 0.22, "effective_density_of_conduction_states_at_300_K_per_cm3": 2.6e+18, "conduction_bottom_at": "Γ", "distance_to_the_next_conduction_band_eV": 1.6, "hole_mass_mₑ": 1.3, "hole_masses_by_direction_mₑ": {"in the ab plane": 1.1, "along c": 2.1}, "hole_density_of_states_mass_mₑ": 1.9, "effective_density_of_valence_states_at_300_K_per_cm3": 6.7e+19, "valence_top_at": "Γ", "distance_to_the_next_valence_band_eV": 0.0}, "ground_state": {"method": "r²SCAN+rVV10", "program": "dft", "energy_above_hull_meV_per_atom": 72, "magnetic_order": "none"}, "notes_on_the_results": {"notes": ["Two bands meet at the valence top, to within 5 meV.", "Spin–orbit coupling may invert these bands, which would make these masses false.", "The remaining notes are on the crystal's structure and ground state.", "Another structure of this formula, one from OQMD in space group I4_1/amd, lies 38 meV per atom below the crystal."], "on_the_method": {"known_error": "Spin–orbit coupling takes much of this crystal's gap, so these masses can be far off, which our tests don't cover."}}, "run_times": {"this_property": ["r²SCAN+rVV10 single point with band energies, 3 runs (4 atoms, 196 k-points): from 8 s (bands at 48 k-points) to 14 s (bands at 215 k-points) on 4 vCPUs (Intel Xeon), summing to 30 s.", "r²SCAN+rVV10 single point with band energies, 3 runs (4 atoms, 196 k-points): from 5 s (bands at 252 k-points) to 7 s (bands at 320 k-points) on 16 vCPUs (Intel Xeon), summing to 17 s.", "BoltzTraP2, band interpolation and Boltzmann transport (4 atoms, 3 bands, 587 irreducible k-points): 20 s on 4 vCPUs (Intel Xeon).", "Together these used 7.9 vCPU-minutes."]}}